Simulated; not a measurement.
{"formula": "NaPbMoF6", "space_group": "P-31c", "property": "magnetocrystalline anisotropy and orbital moments", "method": {"name": "r²SCAN with spin–orbit coupling, in the projected form, by second variation", "program": "dft", "known_error": "On insulators with first-row d³ or high-spin d⁵ ions in our tests, it missed the measured anisotropy by up to 0.35 meV per magnetic atom. On eight of those in the DFT code, second variation missed by up to 0.13 meV, which was half of that crystal's measured value, and gave the wrong sign for one with a tiny anisotropy. r²SCAN has no unique form for spins that can tilt. On 60 random magnets with small cells, in the DFT code but with older PAW data and coarser k-meshes, the spin–orbit part in its multicollinear form, which we trust less, differed from the projected form's by a median of 21%, and had the other sign for 6. In the projected form, second variation came within 10% of self-consistent runs for 56 of the 58 of those that had both."}, "notes": ["These values belong to the calculated collinear order, which may well not be the real one, and another order would have others.", "The anisotropy field is 2K/M, the magnetic hardness is √(K/μ₀M²), and the bound on the energy product is for a coercivity as large as that field.", "With so heavy an element, second variation can be a third off a self-consistent result.", "With 4d and 5d ions we have set three insulators against measurements, whose sizes are uncertain by a factor of two or three. For SrRu₂O₆ and NaOsO₃ r²SCAN gave the measured easy axis, but a smaller size, by up to about five times, or fifteen with canting left out. For (NH₄)₂ReF₆, with rubidium standing in for its ammonium, it gave about twice the size that a powder's susceptibility suggests, and the other sign.", "The anisotropy is for 0 K, and includes the dipolar energy. We haven't tested the orbital moments against measurements.", "The remaining notes are on the crystal's structure and ground state.", "The gap in r²SCAN+U may be too narrow, but a U on Mo or W can also open a gap in a crystal that is really a metal.", "r²SCAN+U can choose the wrong magnetic order, or give one to a crystal that really has none."], "caution": "Some of these results are doubtful; see the notes after them.", "structure": {"cell": {"a": 5.721, "c": 10.18}, "sites": [["Na", "2c", "1/3", "2/3", 0.25], ["Pb", "2b", 0, 0, 0], ["Mo", "2d", "2/3", "1/3", 0.25], ["F", "12i", 0.027, 0.367, 0.639]], "relaxed_in": "r²SCAN+U (U = 2.7 eV on Mo)", "starting_structure": "a calculated one from the Alexandria database"}, "values": {"anisotropy_constant_MJ_per_m3": 0.31, "anisotropy_energy_meV_per_magnetic_atom": 0.28, "easy_axis": "c", "direction_is_clear_of_the_known_error": false, "anisotropy_field_T": 3.2, "magnetic_hardness_parameter": 2.58, "bound_on_the_energy_product_kJ_per_m3": 12, "spin_magnetisation_T": 0.24, "orbital_moments_μB": {"spins along c": {"Mo": -0.078}, "spins along [1 −1 0]": {"Mo": -0.074}}}, "ground_state": {"method": "r²SCAN+U", "program": "dft", "energy_above_hull_meV_per_atom": 7, "magnetic_order": "ferromagnetic", "kind_of_order_is_decided_in_this_method": false}, "notes_on_the_results": {"notes": ["Spin–orbit coupling is added to the collinear state by second variation. In r²SCAN the spin moments within atomic spheres are Mo 1.74, F 0.04 μB. This calculation leaves out the U, so its moments and gap differ from the ground state's. Without spin–orbit coupling, and on a rough k-mesh, the gap is about 2.6 eV.", "The easy axis comes out as c. Spins at right angles to it, along [1 −1 0], cost 0.280 meV per magnetic atom more, so K = 0.311 MJ/m³. In our tests on insulators semilocal functionals have missed by as much as this K, so which direction is easiest is in some doubt.", "In meV per magnetic atom, the energy along [1 −1 0] less that along c is made of +0.282 from spin–orbit coupling in second variation and −0.002 from the dipolar fields between the atoms (without a sample's shape). Half the change in each element's spin–orbit energy is Na +0.000, Pb −0.097, Mo +0.351, F +0.002. That splits what two elements cause together equally between them, and would add up to the first part if second order were exact.", "Orbital moments are means over a site's atoms, projected on orthogonalised (Löwdin) atomic orbitals, in second variation, and positive where parallel to the atom's spin.", "The dipolar part is summed over the spin density of the run without spin–orbit coupling. It leaves out each atom's field on itself, taking an atom to be all the points that lie nearest to it. With touching spheres as the atoms, it would be +0.002 meV per magnetic atom, in place of −0.002.", "In its projected form, r²SCAN sees the spin density only along the direction that is being tested, so a tilt of the spins away from that direction has no exchange field.", "The finest k-mesh has 384 points, with a smearing of 0.05 eV. The directions are compared by their free energies at that smearing. The PAW data and the cutoff, of 627 eV, are the defaults of the DFT code.", "The remaining notes are on the crystal's structure and ground state.", "The magnetic order is undecided, since the lowest states are too close to rank with confidence.", "The gap depends on the order: in r²SCAN+U and on the same k-points, another state, with opposed spins and no net moment, has a gap that is 0.22 eV wider."]}, "run_times": {"this_property": ["r²SCAN single point (18 atoms, 48 k-points, spin-polarised): 19 s on 4 vCPUs (Intel Xeon).", "NumPy and SciPy, dipolar sum over the spin density: 21 s on 4 vCPUs (Intel Xeon).", "r²SCAN single point with force-theorem magnetic anisotropy, continued from the converged state (18 atoms, 48 k-points, 384-point k-mesh for the non-self-consistent bands, spin-polarised): 1.7 min on 4 vCPUs (Intel Xeon).", "Together these used 9.6 vCPU-minutes."]}}